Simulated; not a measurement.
{"formula": "AgAu2Te4", "space_group": "I4_1/a", "property": "orbital make-up of the electronic states", "method": {"name": "r²SCAN+rVV10, with Löwdin's projections of the states", "program": "our DFT code", "known_error": "In our tests on 61 crystals, our DFT code and VASP agreed within 0.05 eV on a centre and 1 point on a share nine times in ten, but another choice of orbitals often changes a share by 10 to 60% of itself, and typically moves a centre by 0.1 eV, or by 0.3 for an early metal's d and 0.7 for a metal's p."}, "notes": ["Our DFT code projects the states on free atoms' orbitals, made orthogonal by Löwdin's method, and our own script averages over energy, so counts and shares are approximate.", "A shell's centre is the mean energy of the middle 80% of its filled states, over all its element's atoms, and its marks are the means around their 10% and 90% points. Its count includes its share of the bonds, so a formally empty shell has one too.", "Energies are from the Fermi level, and states are counted down to −12 eV, or −17 for Te 5s and Te 5p. A shell may have gaps between its marks, so its centre is a mean and needn't be a level. Weight in a distant band can pull a mark far out, and the centre too.", "Densities of states are of both spins, and are converged to about 5%, except beside narrow peaks and in dips. Those at the Fermi level are averaged over about 0.1 eV, so beside a steep edge they take in its tail.", "The rest of the states lies in shells that aren't named, such as most elements' outer s, or in no orbital, as between the atoms. Most metals' empty p shells aren't projected on, so their neighbours' counts and shares take in part of that weight.", "These states are calculated without spin–orbit coupling, which would split Au 5d and Te 5p."], "values": {"filled_shells": {"Ag 4d": {"electrons_per_atom": 9.8, "centre_eV": -4.52, "lower_mark_eV": -5.4, "upper_mark_eV": -3.3}, "Au 5d": {"electrons_per_atom": 9.5, "centre_eV": -4.96, "lower_mark_eV": -6.2, "upper_mark_eV": -3.5}, "Te 5s": {"electrons_per_atom": 1.9, "centre_eV": -11.54, "lower_mark_eV": -12.5, "upper_mark_eV": -6.6}, "Te 5p": {"electrons_per_atom": 4.3, "centre_eV": -3.1, "lower_mark_eV": -6.2, "upper_mark_eV": -0.7}}, "states_at_the_fermi_level_per_eV_per_atom": 0.41, "mean_states_per_eV_per_atom_in_ranges_from_the_fermi_level": {"−1.5 to 0 eV": 0.5, "−0.3 to 0 eV": 0.43, "0 to 0.3 eV": 0.35, "0 to 1.5 eV": 0.42}, "shares_at_the_fermi_level_percent": {"Te 5p": 81, "Ag 4d": 8, "Au 5d": 4, "Te 5s": 1, "the rest": 5}, "states_at_the_fermi_level_per_eV_per_atom_of_its_element": {"Ag 4d": 0.23, "Au 5d": 0.057, "Te 5s": 0.009, "Te 5p": 0.58}}, "structure": {"origin_choice": 2, "cell": {"a": 7.261, "c": 14.264}, "sites": [["Ag", "4a", 0, 0.25, 0.125], ["Au", "8d", 0, 0, 0.5], ["Te", "16f", 0.164, 0.068, 0.3343]], "relaxed_in": "r²SCAN+rVV10", "starting_structure": "a calculated one from the Alexandria database"}, "ground_state": {"method": "r²SCAN+rVV10", "program": "our DFT code", "energy_above_hull_meV_per_atom": 61, "magnetic_order": "none"}, "notes_on_the_results": {"notes": ["Within 1.5 eV of the Fermi level the density of states, per eV and atom and averaged over about 0.1 eV, is highest (0.63) at −0.95 eV. Within 1.5 eV of the Fermi level it is lowest (0.27) at +0.40 eV."]}, "run_times": {"this_property": ["Our DFT code, r²SCAN+rVV10 single point with density of states (14 atoms, 6×6×6 k-mesh, 10×10×10 k-mesh for the density of states): 81 s on 16 vCPUs (Intel Xeon)."]}}